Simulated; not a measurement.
{"film": "amorphous In–Ga oxide (In:Ga = 1:1)", "defect": "one added H", "series": "Added H atoms in amorphous In–Ga oxide (In:Ga = 1:1), from site to site", "method": "Plane-wave PAW DFT in our DFT code, at the one k-point (¼, ¼, ¼) and at the film's own fixed lattice. r²SCAN found the structures, with the middle of a smooth cutoff at 330 eV in the searches and then at 540 eV. HSE06, DD-PBE0 and HISS are single points at those structures, at 510 eV. DD-PBE0 has 1/ε∞ = 0.275 of exact exchange, by the film's calculated ε∞, and HISS is a double range-separated hybrid. An even number of electrons was relaxed without spin, and then tested for a lower magnetic state in r²SCAN, but in the hybrids only at saddles with a narrow gap. \"HSE06, relaxed\" is no single point, but has each structure converged again in HSE06. At each charge DFT relaxed starting structures about the site, and for a full shell that stayed there a learned potential proposed more. The lowest form at the site was taken, which needn't be the lowest in the cell. Where hops were searched, it then settled, step by step, into any lower minimum that it reaches with its electrons kept, either over less than 0.2 eV or, if that minimum is no hop away, by a way no higher than its lowest hop. Values are for the settled form unless they say otherwise. H was searched throughout one sphere, of radius 3.5 Å about an O, so its forms lie at different places. At +1 it's a hydroxyl. At −1 it was searched as H⁻ on metal, and separately as a hydroxyl beside two electrons that metals trap within 4.2 Å of the H, and a level takes the lower of those in each method unless it says otherwise. That second search mostly began by drawing two metals together as the O between them made way. It had no learned potential, hops or settling, so how fast its form arises is unknown, and charge 0 wasn't started from it. A hop moves an O or H by over 1.5 Å to another site, or changes what an H is bonded to. It keeps any trapped electrons at every minimum and saddle on its way, and in r²SCAN has a barrier back of at least 0.15 eV. Its barrier is r²SCAN's highest saddle over the start, with no zero-point energy or correction for images. Where it has several, those within 0.1 eV of that one were tested too, and some lower ones, as where its prefactor is large. Its rate adds the waiting time over any of them that lengthens the wait by a quarter or more in some method. An untested one may still be the slowest. A rate is along that one way, and counts no time in any minimum but the start. A hop's end may fall further. A single hop may be undone, so these aren't the activation energies of diffusion. Climbing-image nudged elastic bands (NEBs) ran towards the likeliest neighbouring minima. A saddle was sought at each hump, and any that converged was relaxed down both sides, until saddles, or NEBs with no hump, joined the two ends, or a few rounds had run. The lowest hops found are given, with each sort of end in turn. Rates are from harmonic transition-state theory with quantum modes and no thermal expansion, times Skodje and Truhlar's tunnelling factor for a parabolic barrier. A prefactor is one saddle's rate divided by exp(−barrier/kT), so it includes the zero-point energy, which the barrier leaves out. Every method's rate has r²SCAN's prefactor, in which any other mode within 15 cm⁻¹ of zero counts as 15. The modes are the whole cell's, at the lower cutoff. Structures and charges are r²SCAN's. In, Ga and Zn count as bonded to O within 2.65, 2.35 and 2.5 Å, and to H within 2.45, 2.2 and 2.25. A bond to O is broken or made if it passes that by 0.15 Å on both sides. Coordinates are in Å from the O, the vacant site, the H or the middle of two H.", "film's_making": "The film is modelled by 8 cubic, periodic and stoichiometric cells of 180 atoms, with no surface and no hydrogen of their own. A learned potential cooled each from a melt, at 10 K/ps from 1,900 to 700 K, at no pressure. r²SCAN relaxed the cells to zero pressure, though a cube keeps a shear stress of about 1 GPa, and aged them: it put a vacancy (neutral, and +2) or a proton at each O, or a hydride beside each metal atom, relaxed, undid that and relaxed again, and kept any form that was over 0.04 eV lower with no O–O or metal–metal bond. A wider search can still find lower ones. A sputtered or ALD film isn't made so, and its structure may differ.", "known_errors": "At 34 sites r²SCAN's search was repeated with twice the effort and another seed. Of their 50 lowest barriers, 37 stayed within 0.05 eV. The rest moved by a median of 24%, and three several-fold, mostly as the defect began in another form. At the full cutoff and with opposite finite differences, 12 hops' r²SCAN prefactors moved by 0.08 of a decade (root mean square; 20%), but the harmonic approximation itself wasn't tested. Converged again in cells eight times as large, in r²SCAN at the lower cutoff, 61 barriers moved by 0.10 eV (root mean square; 12% of their mean), and most where the defect rearranges the film widely. Nine more had saddles whose filled level lay over r²SCAN's conduction edge or within 0.3 eV of it, and at least four of those ionised. Even with their electrons kept at the defect, the nine fell by 25% on average (17% in HSE06 at those structures), and two by over 75%. At the same structures, 31 r²SCAN barriers differed in VASP by 0.05 eV (root mean square; 6%). Against the RPA at the same structures, 36 barriers of defects with H were on average 12% lower in r²SCAN, and 7 to 8% in HSE06 and DD-PBE0, while HISS's scattered by 12%. For 24 of bare vacancies, the root mean square difference was 5% in HSE06 and DD-PBE0, 10% in r²SCAN and 14% in HISS. ", "lab_check": "We found no measurement of single hops in a film, or of H⁻'s, so only H⁺'s long-range diffusion was tested. For H⁺ in crystalline In₂O₃, HSE06's diffusivity at 450 °C was 6 times the measured one, within our bar of 30 times, but its activation energy was 44% (0.21 eV) too high, which misses our bar of 25%. In amorphous InGaZnO₄, HSE06's diffusivity (a geometric mean of eight cells) was off from four measured ones by a factor of 12 (from the logarithms' root mean square), within the bar of 30, being about 12 times too low at 100 °C and 19 times too high at 400. Its activation energy was 54% (0.44 eV) over the slope through those four, which misses the bar of 25%, and the other methods' were 46 to 68% over. The search was widened after the first comparison, in which HSE06 had a factor of 14 and 61%. The four are from one study, by way of a later paper's figure, of films rich in H whose ratio we took to be 1:1:1, and don't lie on one line: deuterium's slope up to 200 °C is 0.89 eV, and H's from 300 °C is 1.29. In crystalline ZnO, where we set no bar as measured slopes disagree, HSE06's diffusivity at 300 °C was about 85 times two measured ones, which traps may lower. Models of films' anneals and transistors' drift that were built on like calculations have missed their tests against measurements.", "cell": {"atoms": "In36 Ga36 O108", "side_Å": 13.31, "film's_density_g/cm³": 6.02}, "site": "cell 4, site 91, an O that was chosen at random, apart from its cell's others", "charges": [{"charge": "+1", "start": {"hydrogen_is": "a hydroxyl", "hydrogen": [{"nearest_O_Å": 0.98, "next_O_Å": 2.14, "between_those_O_Å": 3.06, "nearest_O's_metals": "In at 2.18 Å (6 O), In at 2.22 Å (6 O), In at 2.38 Å (7 O)", "Bader_charge_e": 0.61}]}, "search": "15 relaxations at neighbouring places, 39 NEBs and 40 saddles", "hops": [{"hop": "the proton moves to another O", "saddles_on_the_way": 2, "H_moves_Å": [1.51], "film's_change": {"furthest_move": "In by 1.23 Å", "move_over_0.5_Å": "1 In, 2 O and 1 Ga", "bonds_broken": "1 In–O and 1 Ga–O", "bonds_made": "2 In–O"}, "saddle": {"its_unstable_mode_moves_most": "H", "hydrogen": [{"nearest_O_Å": 1.155, "next_O_Å": 1.28, "between_those_O_Å": 2.36, "nearest_O's_metals": "Ga at 1.87 Å (4 O), In at 2.11 Å (5 O), In at 2.30 Å (7 O)", "Bader_charge_e": 0.61}], "atoms_within_3.5_Å_of_the_moving_H_xyz": "H 0.00 0.00 0.00; O -0.09 -0.33 1.10; O -0.07 0.92 -0.90; In 0.47 1.91 1.12; In -2.17 -0.16 0.81; O -1.52 -1.87 -0.72; In 1.91 0.56 -1.57; O 2.43 0.83 0.48; Ga 0.91 -1.64 1.99; O 1.58 -1.59 -1.80; O -1.66 1.68 1.87; O 1.64 -2.72 0.71; In -1.01 1.39 -2.84; In 0.25 -3.28 -0.99", "imaginary_wavenumber_cm⁻¹": 824}, "end": {"hydrogen_is": "a hydroxyl", "hydrogen": [{"nearest_O_Å": 0.971, "next_O_Å": 2.11, "between_those_O_Å": 2.61, "nearest_O's_metals": "Ga at 1.91 Å (4 O), In at 2.18 Å (6 O), In at 2.44 Å (7 O)", "Bader_charge_e": 0.59}]}, "end_over_the_start_eV": {"r²SCAN": 0.49, "HSE06": 0.56, "DD-PBE0": 0.58, "HISS": 0.63, "HSE06, relaxed": 0.57}, "barrier_eV": {"r²SCAN": 0.76, "HSE06": 0.75, "DD-PBE0": 0.76, "HISS": 0.78, "HSE06, relaxed": 0.76}, "barrier's_range_across_methods": {"eV": 0.02, "percent_of_their_mean": 3}, "zero-point_change_eV": -0.1, "rates": {"100 °C": {"prefactor_THz": 56.0, "log10_of_the_rate_per_second": {"r²SCAN": 3.5, "HSE06": 3.6, "DD-PBE0": 3.5, "HISS": 3.3, "HSE06, relaxed": 3.5}, "range_in_decades": 0.3, "H's_rate_over_D's": 4.0}, "250 °C": {"prefactor_THz": 20.0, "log10_of_the_rate_per_second": {"r²SCAN": 6.0, "HSE06": 6.0, "DD-PBE0": 6.0, "HISS": 5.8, "HSE06, relaxed": 6.0}, "range_in_decades": 0.2, "H's_rate_over_D's": 2.7}, "400 °C": {"prefactor_THz": 11.0, "log10_of_the_rate_per_second": {"r²SCAN": 7.4, "HSE06": 7.4, "DD-PBE0": 7.4, "HISS": 7.3, "HSE06, relaxed": 7.4}, "range_in_decades": 0.2, "H's_rate_over_D's": 2.2}}}, {"hop": "the proton moves to another O", "saddles_on_the_way": 2, "at_the_highest": "H turns on its O", "H_moves_Å": [3.1], "film's_change": {"furthest_move": "In by 1.25 Å", "move_over_0.5_Å": "1 In, 1 O and 1 Ga", "bonds_broken": "1 In–O and 2 Ga–O", "bonds_made": "2 In–O and 1 Ga–O"}, "saddle": {"its_unstable_mode_moves_most": "H", "hydrogen": [{"nearest_O_Å": 0.964, "next_O_Å": 2.14, "between_those_O_Å": 2.74, "nearest_O's_metals": "In at 2.17 Å (6 O), In at 2.26 Å (7 O), In at 2.44 Å (6 O)", "Bader_charge_e": 0.55}], "atoms_within_3.5_Å_of_the_moving_H_xyz": "H 0.00 0.00 0.00; O 0.95 0.17 -0.07; O -1.39 1.40 -0.84; In -0.03 0.46 -2.29; In -1.15 -1.23 1.78; In 1.51 0.81 2.01; O -0.49 -2.81 0.18; Ga -0.24 2.85 -0.46; O 0.78 -1.21 2.52; O -0.69 0.81 2.70; O -2.82 -0.65 0.69; O -1.24 -1.21 -2.44; In 2.90 -0.50 -0.73; O 0.48 2.81 1.25; O 0.90 2.34 -1.88; Ga -3.00 1.12 0.06; Ga -0.98 -2.81 -1.62; O 1.83 -0.49 -2.88", "imaginary_wavenumber_cm⁻¹": 557}, "end": {"hydrogen_is": "a hydroxyl", "hydrogen": [{"nearest_O_Å": 0.969, "next_O_Å": 2.12, "between_those_O_Å": 2.73, "nearest_O's_metals": "Ga at 1.95 Å (4 O), In at 2.28 Å (6 O), In at 2.50 Å (6 O)", "Bader_charge_e": 0.57}]}, "end_over_the_start_eV": {"r²SCAN": 0.57, "HSE06": 0.68, "DD-PBE0": 0.69, "HISS": 0.75, "HSE06, relaxed": 0.69}, "barrier_eV": {"r²SCAN": 0.97, "HSE06": 1.01, "DD-PBE0": 1.01, "HISS": 1.02, "HSE06, relaxed": 1.02}, "barrier's_range_across_methods": {"eV": 0.05, "percent_of_their_mean": 5}, "zero-point_change_eV": -0.04, "rates": {"100 °C": {"prefactor_THz": 19.0, "log10_of_the_rate_per_second": {"r²SCAN": 0.1, "HSE06": -0.4, "DD-PBE0": -0.4, "HISS": -0.5, "HSE06, relaxed": -0.5}, "range_in_decades": 0.7, "H's_rate_over_D's": 1.6}, "250 °C": {"prefactor_THz": 15.0, "log10_of_the_rate_per_second": {"r²SCAN": 3.8, "HSE06": 3.5, "DD-PBE0": 3.4, "HISS": 3.4, "HSE06, relaxed": 3.3}, "range_in_decades": 0.5, "H's_rate_over_D's": 1.5}, "400 °C": {"prefactor_THz": 15.0, "log10_of_the_rate_per_second": {"r²SCAN": 5.9, "HSE06": 5.6, "DD-PBE0": 5.6, "HISS": 5.5, "HSE06, relaxed": 5.5}, "range_in_decades": 0.4, "H's_rate_over_D's": 1.4}}}, {"hop": "the proton moves to another O", "saddles_on_the_way": 2, "H_moves_Å": [1.84], "film's_change": {"furthest_move": "In by 1.26 Å", "move_over_0.5_Å": "1 In, 1 O and 1 Ga", "bonds_broken": "1 In–O and 1 Ga–O", "bonds_made": "2 In–O and 1 Ga–O"}, "saddle": {"its_unstable_mode_moves_most": "H", "hydrogen": [{"nearest_O_Å": 1.199, "next_O_Å": 1.34, "between_those_O_Å": 2.48, "nearest_O's_metals": "In at 2.23 Å (7 O), In at 2.24 Å (6 O), In at 2.24 Å (5 O), In at 2.47 Å (7 O)", "Bader_charge_e": 0.59}], "atoms_within_3.5_Å_of_the_moving_H_xyz": "H 0.00 0.00 0.00; O 0.90 -0.67 -0.41; O -0.64 1.16 0.22; In 1.48 1.48 -0.35; O -1.93 -1.31 0.53; In -0.25 -2.74 0.33; O 0.44 1.24 -2.47; In 0.66 -0.89 -2.63; O -0.78 -2.09 -1.82; In -2.32 0.52 1.75; Ga -2.41 -1.23 -1.27; In -1.47 2.01 -1.66; O 1.92 1.57 1.68; O 1.16 -1.98 1.98; O -0.64 0.47 2.98; In 2.72 -1.74 0.34; O -2.67 0.36 -2.06; O 3.34 0.43 -0.85", "imaginary_wavenumber_cm⁻¹": 1234}, "end": {"hydrogen_is": "a hydroxyl", "hydrogen": [{"nearest_O_Å": 0.974, "next_O_Å": 2.23, "between_those_O_Å": 3.14, "nearest_O's_metals": "In at 2.18 Å (6 O), In at 2.20 Å (7 O), In at 2.27 Å (5 O)", "Bader_charge_e": 0.58}]}, "end_over_the_start_eV": {"r²SCAN": 0.72, "HSE06": 0.81, "DD-PBE0": 0.82, "HISS": 0.89, "HSE06, relaxed": 0.81}, "barrier_eV": {"r²SCAN": 1.23, "HSE06": 1.35, "DD-PBE0": 1.38, "HISS": 1.5, "HSE06, relaxed": 1.34}, "barrier's_range_across_methods": {"eV": 0.27, "percent_of_their_mean": 20}, "zero-point_change_eV": -0.14, "rates": {"100 °C": {"prefactor_THz": 830.0, "log10_of_the_rate_per_second": {"r²SCAN": -1.7, "HSE06": -3.3, "DD-PBE0": -3.7, "HISS": -5.4, "HSE06, relaxed": -3.1}, "range_in_decades": 3.6, "H's_rate_over_D's": 7.0}, "250 °C": {"prefactor_THz": 150.0, "log10_of_the_rate_per_second": {"r²SCAN": 2.3, "HSE06": 1.2, "DD-PBE0": 0.9, "HISS": -0.3, "HSE06, relaxed": 1.3}, "range_in_decades": 2.6, "H's_rate_over_D's": 3.5}, "400 °C": {"prefactor_THz": 66.0, "log10_of_the_rate_per_second": {"r²SCAN": 4.6, "HSE06": 3.7, "DD-PBE0": 3.5, "HISS": 2.6, "HSE06, relaxed": 3.8}, "range_in_decades": 2.0, "H's_rate_over_D's": 2.6}}}]}, {"charge": "−1", "start": {"hydrogen_is": "H on metal", "hydrogen": [{"nearest_O_Å": 2.652, "its_metals": "In at 1.87 Å (5 O), In at 2.33 Å (6 O)", "Bader_charge_e": -0.48}]}, "search": "43 relaxations at neighbouring places, 16 NEBs and 22 saddles", "ionising": "It can give electrons to the conduction band, as it becomes a hydroxyl. In r²SCAN the lowest such way found has its top 1.09 eV over the start. That is only an upper bound, and has no rate, since the band lies well over its true edge at this k-point.", "hops": "None with a converged saddle and its electrons trapped all the way was found within about 2.5 eV, which doesn't show that there is none."}], "note_on_the_runs": "A run of rough relaxations has up to four, with the time of all and the steps of the longest.", "run_times": ["rough r²SCAN relaxations of a search, in our DFT code, 16 runs (181 atoms): 197 to 747 s each on 8 vCPUs (AMD EPYC).", "rough r²SCAN bands, with their saddles and descents, in our DFT code, 55 runs (181 atoms): 135 to 3,512 s each on 8 vCPUs (AMD EPYC).", "r²SCAN saddle search and single point, in our DFT code, 4 runs (181 atoms): 331 to 419 s each on 8 vCPUs (AMD EPYC).", "single points in HSE06, DD-PBE0, HISS, with the search for lower states, in our DFT code, 6 runs (181 atoms): 40 to 63 s each on one H200.", "HSE06 saddle search and single point, in our DFT code, 3 runs (181 atoms): 37 to 50 s each on one H200.", "r²SCAN relaxation and single point, in our DFT code, 3 runs (181 atoms): 302 to 428 s each on 8 vCPUs (AMD EPYC).", "HSE06 relaxation and single point, in our DFT code, 3 runs (181 atoms): 21 to 27 s each on one H200.", "the whole cell's rough r²SCAN force constants, by finite differences, in our DFT code, 4 runs (181 atoms): 189 to 220 s each on one H200."]}